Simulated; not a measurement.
{"formula": "Ti5VMn6", "space_group": "Immm", "property": "relaxed structure and formation energy", "method": {"name": "r²SCAN", "program": "dft", "known_error": "On magnetic metals in our tests, it missed measured formation enthalpies by 0.08 eV per atom and volumes by 2% on average. Its competing phases and elements may have used any of our builds. Put on one zero, their energies agreed within 0.13 meV per atom in nine of ten, but about one magnetic run in fifty ended in another state."}, "notes": ["A learned potential took the relaxation's first steps, and DFT finished it. No distortion of lower symmetry was looked for, except any that an order of spins or orbitals brings, so the crystal may be unstable against one.", "The hull is built from a list of measured and predicted phases of these elements, in the same method. Most of those were relaxed by a learned potential and then loosely by DFT, which in a few left the potential's cell as it was.", "In our tests the cohesive energies of 22 transition metals missed by 0.4 eV per atom on average, and a compound carries its elements' errors in proportion.", "The states at the Fermi level are averaged over about 0.1 eV.", "A label such as Ti1 counts that element's sites, in the structure's order.", "The formation energy is relative to ω-Ti (lower in r²SCAN than its usual form), bcc V and antiferromagnetic δ-Mn (lower in r²SCAN than its usual form).", "Our list of phases has no other structure of this formula, so none was compared.", "A non-collinear magnetic order, of which none was calculated, may be lower.", "r²SCAN can give a metal moments that are too large, or that the real one lacks, and can choose the wrong order."], "values": {"formation_energy_eV_per_atom": -0.139, "energy_above_hull_meV_per_atom": 6, "cohesive_energy_eV_per_atom": 4.09, "band_gap_eV": 0.0, "states_at_fermi_level_per_eV_per_atom": 0.83, "unenhanced_sommerfeld_coefficient_mJ_per_K2_per_mol_of_atoms": 1.96, "density_g_per_cm3": 6.26, "volume_Å3_per_atom": 13.71, "magnetic_order": "ferrimagnetic", "kind_of_order_is_decided_in_this_method": true, "net_moment_μB_per_formula_unit": 4.88, "dimensions_of_bonding": 3, "is_polar": false, "nearest_neighbours_Å": {"V–Mn": 2.57, "Ti–Mn": 2.59}, "neighbours": {"Ti1": "8 Mn (4 at 2.59 and 4 at 2.64 Å), 4 Ti at 3.02 Å and 2 V at 3.03 Å", "Ti2": "8 Mn (4 at 2.59 and 4 at 2.63 Å), 4 Ti (2 at 2.97 and 2 at 3.03 Å) and 2 V at 3.05 Å", "Ti3": "8 Mn (4 at 2.62, 2 at 2.64 and 2 at 2.66 Å) and 6 Ti (2 at 2.97, 2 at 3.02 and 2 at 3.03 Å)", "V": "8 Mn at 2.57 Å and 6 Ti (2 at 3.03 and 4 at 3.05 Å)", "Mn1": "2 V at 2.57 Å, 6 Ti (2 at 2.63, 2 at 2.64 and 2 at 2.66 Å) and 5 Mn (1 at 2.92 and 4 at 2.98 Å)", "Mn2": "1 V at 2.57 Å, 7 Ti at 2.59 to 2.64 Å and 6 Mn (3 at 2.98, 1 at 3.07 and 2 at 3.08 Å)"}, "lowest_mixture_of_other_formulas": [{"formula": "TiMn", "space_group": "Pm-3m", "share_of_atoms": 0.5, "formation_energy_eV_per_atom": -0.124, "structure_is_by_analogy": true}, {"formula": "Ti2VMn3", "space_group": "P4/mmm", "share_of_atoms": 0.5, "formation_energy_eV_per_atom": -0.166, "structure_is_from": "Alexandria"}], "energy_above_that_mixture_meV_per_atom": 6}, "structure": {"cell": {"a": 4.24, "b": 6.05, "c": 12.826}, "sites": [["Ti", "2a", 0, 0, 0], ["Ti", "4i", 0, 0, 0.3293], ["Ti", "4j", 0.5, 0, 0.1676], ["V", "2d", 0.5, 0, 0.5], ["Mn", "4h", 0, 0.241, 0.5], ["Mn", "8l", 0, 0.2534, 0.163]], "relaxed_in": "r²SCAN", "before_relaxation": {"source": "a guess, made by putting other elements into another crystal's structure, and relaxing or resizing it with learned potentials", "space_group": "Immm", "cell": {"a": 4.345, "b": 6.157, "c": 13.068}, "sites": [["Ti", "2a", 0, 0, 0], ["Ti", "4i", 0, 0, 0.3296], ["Ti", "4j", 0.5, 0, 0.1666], ["V", "2d", 0.5, 0, 0.5], ["Mn", "4h", 0, 0.2424, 0.5], ["Mn", "8l", 0, 0.257, 0.1626]]}}, "notes_on_the_results": {"notes": ["The relaxed crystal is itself among the listed phases, one built by analogy with a form of Ti₅VFe₆."]}, "run_times": {"relaxation_and_ground_state": ["The learned potential PET-OMat, first guess at the structure, which DFT may not use (12 atoms): 11 s on 4 vCPUs (AMD EPYC).", "r²SCAN single point, 2 runs (12 atoms, spin-polarised): 40 s (64 k-points) and 81 s (243 k-points, light settings) on 4 vCPUs (AMD EPYC).", "r²SCAN single point (12 atoms, 243 k-points, spin-polarised, light settings): 33 s on 16 vCPUs (AMD EPYC).", "r²SCAN relaxation, 5 runs (spin-polarised): from 28 s (12 atoms, 243 k-points, 7 steps) to 54 s (24 atoms, 120 k-points, 7 steps) on 16 vCPUs (AMD EPYC), summing to 3.1 min.", "r²SCAN single point, 26 runs (12 atoms, 243 k-points, light settings): from 15 s to 76 s (spin-polarised) on 4 vCPUs (AMD EPYC), summing to 21 min.", "r²SCAN single point, 39 runs (spin-polarised): from 6 s to 39 s (both of those: 12 atoms, 243 k-points, light settings) on 16 vCPUs, summing to 14 min.", "r²SCAN single point with band energies (12 atoms, 540 k-points, bands at 210 k-points, spin-polarised): 30 s on 16 vCPUs (AMD EPYC).", "Together these used 6.4 vCPU-hours."]}}